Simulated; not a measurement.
{"formula": "Ca2AlGe2", "space_group": "C2/m", "property": "plasma frequency and Fermi velocity", "method": {"name": "r²SCAN", "program": "The DFT code and BoltzTraP2 26.3.1", "known_error": "In our tests on 28 metals, its plasma frequencies missed the measured ones by 13% in the median and were mostly too high, most of all in the magnets Fe and FeSn, at 1.7 and 2.6 times the measured."}, "notes": ["BoltzTraP2 interpolated the bands from 1876 irreducible k-points. The sums over the Fermi surface are at 300 K, without spin–orbit coupling. The plasma frequency is Drude's, unscreened. All electrons are taken to have one mean free path λ, which isn't calculated. Correlations that make electrons heavier are left out."], "caution": "Some of these results are doubtful; see the notes after them.", "structure": {"cell": {"a": 11.461, "b": 4.379, "c": 10.351, "beta": 117.52}, "sites": [["Ca", "4i", 0.0073, 0, 0.1724], ["Ca", "4i", 0.1754, 0, 0.6007], ["Al", "4i", 0.2994, 0, 0.1431], ["Ge", "4i", 0.3362, 0, 0.9173], ["Ge", "4i", 0.4745, 0, 0.6123]], "relaxed_in": "r²SCAN", "starting_structure": "a calculated one from the Alexandria database"}, "values": {"plasma_frequency_eV": 1.3, "rms_fermi_velocity_1e5_m_per_s": 3.2, "resistivity_times_mean_free_path_1e-16_ohm_m2": 102, "lowest_plasma_frequency_eV": 0.89, "highest_plasma_frequency_eV": 1.75, "resistivity_times_mean_free_path_along_best_axis_1e-16_ohm_m2": 60.3, "resistivity_times_mean_free_path_along_worst_axis_1e-16_ohm_m2": 201}, "ground_state": {"method": "r²SCAN", "program": "dft", "energy_above_hull_meV_per_atom": 50, "magnetic_order": "none"}, "notes_on_the_results": {"notes": ["The plasma frequency is 1.75 eV along b, 1.09 at 18° from the normal to the ab plane and 0.89 at 18° from a, with a root mean square of 1.30. On their own k-mesh, these sums have 0.15 states per eV and atom at the Fermi level.", "The resistivity times λ is 60.3 × 10⁻¹⁶ Ω m² along b, 127 at 18° from the normal to the ab plane and 201 at 18° from a, with a harmonic mean of 102.", "In this method it has few carriers, whose number rests on a slight overlap of the bands, so these figures are only rough."]}, "run_times": {"this_property": ["r²SCAN single point with band energies, 7 runs (10 atoms, 240 k-points): from 14 s (bands at 112 k-points) to 44 s (bands at 1,876 k-points) on 16 vCPUs (AMD EPYC), summing to 2.3 min.", "BoltzTraP2, band interpolation and Boltzmann transport, 4 runs (10 atoms, 4 bands): from 2 s (112 irreducible k-points) to 11 s (1,876 irreducible k-points) on 4 vCPUs (Intel Xeon), summing to 22 s.", "Together these used 39 vCPU-minutes."]}}